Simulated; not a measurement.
{"formula": "Cu2ZnSiS4", "space_group": "Pc", "property": "core-level binding energy in X-ray photoemission", "of": {"line": "S 2p3/2"}, "method": {"name": "HSE06 without the valence electrons' spin–orbit coupling, with a core electron taken out of one atom in a supercell of 32 atoms, and the valence electrons relaxed (ΔSCF)", "program": "dft", "known_error": "In our tests without moments, this calculation in HSE06 missed 25 measured lines of B to Ti by 0.45 eV on average, mostly on the low side."}, "notes": ["The hole leaves the supercell charged. The DFT code adds 0.37 eV for its periodic images, with the electrons' permittivity of 6.6 to 6.9 that it gives in r²SCAN.", "Counted from the valence band's top, an energy tells as much of that top as of the atom's charge, and a spectrum that is counted from the Fermi level would lie higher.", "The sites of S are numbered as the structure lists them, and a value without a site is the mean over its atoms.", "The energies are the calculation's own, with no measured line to set their scale. In the supercell, the DFT code's search for a lower state of the electrons was off. Satellites, vibrations and surfaces are left out.", "The remaining notes are on the crystal's structure and ground state.", "r²SCAN puts Cu's and Ag's filled d levels too high, so such a compound's gap is typically 0.6 to 1.1 eV too narrow, and can close."], "structure": {"cell": {"a": 6.112, "b": 6.368, "c": 9.575, "beta": 129.64}, "sites": [["Cu", "2a", 0, 0.1542, 0], ["Cu", "2a", 0.2458, 0.329, 0.7508], ["Zn", "2a", 0.747, 0.3254, 0.2467], ["Si", "2a", 0.5033, 0.1732, 0.499], ["S", "2a", 0.1566, 0.175, 0.5034], ["S", "2a", 0.3762, 0.3297, 0.2586], ["S", "2a", 0.6209, 0.1424, 0.9947], ["S", "2a", 0.8625, 0.3263, 0.7397]], "relaxed_in": "r²SCAN", "starting_structure": "a calculated one from the Materials Project"}, "values": {"binding_energy_from_the_valence_band_top_eV": 161.38, "binding_energy_from_the_valence_band_top_by_site_eV": {"S1": 161.34, "S2": 161.43, "S3": 161.38, "S4": 161.39}, "counted_from": "the valence band's top"}, "ground_state": {"method": "r²SCAN", "program": "dft", "energy_above_hull_meV_per_atom": 0, "magnetic_order": "none"}, "notes_on_the_results": {"notes": ["The same calculation in plain r²SCAN gives a mean of 164.13 eV. Part of that difference is the core's own, and alike in all of the element's crystals."]}, "run_times": {"this_property": ["HSE06 single point (16 atoms, 16 k-points): 24 s on 16 vCPUs (AMD EPYC).", "r²SCAN DFPT permittivity and Born charges with their ground state (16 atoms, 72 k-points, further k-points of its own for the field's response): 43 s on 16 vCPUs (AMD EPYC).", "pydefect, image-charge correction: 1 s on 4 vCPUs (AMD EPYC).", "HSE06 ΔSCF core-level binding energy from a ground state and a spin-polarised core-hole run, 4 runs (32 atoms, 2×2×2 k-mesh): 17 to 18 min each on 16 vCPUs (AMD EPYC), summing to 71 min.", "r²SCAN single point (16 atoms, 16 k-points): 14 s on 4 vCPUs (AMD EPYC).", "r²SCAN ΔSCF core-level binding energy from a ground state and a spin-polarised core-hole run, 4 runs (32 atoms, 2×2×2 k-mesh): 39 to 55 s each on 16 vCPUs (AMD EPYC), summing to 3.0 min.", "Together these used 20 vCPU-hours."]}}